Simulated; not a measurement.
{"formula": "NbV2Au2", "space_group": "I4/mmm", "property": "relaxed structure and formation energy", "method": {"name": "r²SCAN", "program": "our DFT code", "known_error": "On magnetic metals in our tests, it missed measured formation enthalpies by 0.08 eV per atom and volumes by 2% on average. Its competing phases and elements may have used any of our builds. Put on one zero, their energies agreed within 0.13 meV per atom in nine of ten, but about one magnetic run in fifty ended in another state."}, "notes": ["A learned potential took the relaxation's first steps, and DFT finished it. No distortion of lower symmetry was looked for, except any that an order of spins or orbitals brings, so the crystal may be unstable against one.", "The values with spin–orbit coupling rest on a further run, with no atom moved and the spins started along c. All the others leave it out. In our tests on six compounds, our DFT code and VASP differed by 0.01 eV per atom on average in the coupling's effect on the formation energy.", "The hull is built from a list of measured and predicted phases of these elements, in the same method. Most of those were relaxed by a learned potential and then loosely by DFT, which in a few left the potential's cell as it was.", "In our tests the cohesive energies of 22 transition metals missed by 0.4 eV per atom on average, and a compound carries its elements' errors in proportion.", "The states at the Fermi level are averaged over about 0.1 eV.", "The formation energy is relative to bcc Nb, bcc V and fcc Au.", "Our list of phases has no other structure of this formula, so none was compared.", "r²SCAN can give a metal moments that are too large, or that the real one lacks, and can choose the wrong order.", "r²SCAN's large moments on V made several metals' volumes over 5% too large in our tests."], "structure": {"cell": {"a": 3.284, "c": 15.122}, "sites": [["Nb", "2a", 0, 0, 0], ["V", "4e", 0, 0, 0.4028], ["Au", "4e", 0, 0, 0.1952]], "relaxed_in": "r²SCAN", "before_relaxation": {"source": "a calculated one from the Open Quantum Materials Database", "space_group": "I4/mmm", "cell": {"a": 3.237, "c": 15.295}, "sites": [["Nb", "2a", 0, 0, 0], ["V", "4e", 0, 0, 0.406], ["Au", "4e", 0, 0, 0.193]]}}, "values": {"formation_energy_eV_per_atom": -0.132, "energy_above_hull_meV_per_atom": 24, "cohesive_energy_eV_per_atom": 4.66, "band_gap_eV": 0.0, "states_at_fermi_level_per_eV_per_atom": 0.58, "unenhanced_sommerfeld_coefficient_mJ_per_K2_per_mol_of_atoms": 1.36, "density_g_per_cm3": 11.99, "volume_Å3_per_atom": 16.31, "magnetic_order": "antiferromagnetic", "kind_of_order_is_decided_in_this_method": true, "net_moment_μB_per_formula_unit": 0.0, "formation_energy_with_spin_orbit_eV_per_atom": -0.148, "band_gap_with_spin_orbit_eV": 0.0, "states_at_fermi_level_with_spin_orbit_per_eV_per_atom": 0.61, "dimensions_of_bonding": 3, "is_polar": false, "nearest_neighbours_Å": {"Nb–V": 2.75, "V–Au": 2.75}, "neighbours": {"Nb": "8 V at 2.75 Å, 2 Au at 2.95 Å and 4 Nb at 3.28 Å", "V": "4 Nb at 2.75 Å, 5 Au (4 at 2.75 and 1 at 3.14 Å) and 5 V (1 at 2.94 and 4 at 3.28 Å)", "Au": "5 V (4 at 2.75 and 1 at 3.14 Å), 8 Au (4 at 2.85 and 4 at 3.28 Å) and 1 Nb at 2.95 Å"}, "lowest_mixture_of_other_formulas": [{"formula": "V3Au", "space_group": "Pm-3n", "share_of_atoms": 0.427, "formation_energy_eV_per_atom": -0.121, "structure_is_from": "the Materials Project"}, {"formula": "Nb3Au2", "space_group": "I4/mmm", "share_of_atoms": 0.333, "formation_energy_eV_per_atom": -0.193, "structure_is_from": "the Materials Project"}, {"formula": "VAu2", "space_group": "Immm", "share_of_atoms": 0.24, "formation_energy_eV_per_atom": -0.168, "structure_is_from": "the Materials Project"}], "energy_above_that_mixture_meV_per_atom": 24}, "run_times": {"relaxation_and_ground_state": ["The learned potential PET-OMat, first guess at the structure, which DFT may not use (5 atoms): 8 s on 4 vCPUs (Intel Xeon).", "Our DFT code, r²SCAN single point, 18 runs: from 4 s (5 atoms, 512 k-points, light settings) to 32 s (10 atoms, 256 k-points, spin-polarised, light settings) on 4 vCPUs (AMD EPYC), summing to 4.7 min.", "Our DFT code, r²SCAN single point (10 atoms, 576 k-points, spin-polarised): 24 s on 16 vCPUs (AMD EPYC).", "Our DFT code, r²SCAN relaxation, 4 runs (5 atoms, 512 k-points, spin-polarised): from 24 s (7 steps) to 38 s (5 steps) on 4 vCPUs (AMD EPYC), summing to 2.0 min.", "Our DFT code, r²SCAN relaxation (10 atoms, 280 k-points, spin-polarised, 5 steps): 22 s on 16 vCPUs (AMD EPYC).", "Our DFT code, r²SCAN single point with band energies (10 atoms, 576 k-points, bands at 245 k-points, spin-polarised): 32 s on 16 vCPUs (AMD EPYC).", "Our DFT code, r²SCAN single point with density of states (10 atoms, 189 k-points, 1,512-point k-mesh for the density of states, spin-polarised): 15 s on 16 vCPUs (AMD EPYC).", "Our DFT code, r²SCAN+SOC single point with density of states (10 atoms, 189 k-points, 1,512-point k-mesh for the density of states): 63 s on 16 vCPUs (AMD EPYC).", "Together these used 69 vCPU-minutes."]}}